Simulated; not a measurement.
{"formula": "Bi2O2Se", "space_group": "C2/c", "property": "point defect", "of": {"defect": "Gd on Bi's site"}, "method": {"name": "r²SCAN+rVV10 supercell at one k-point, searched from several starting structures in PBEsol, relaxed in VASP, given its energies by single points in our DFT code, corrected for its size, and set against HSE06's band edges, with the 4f electrons of Gd held in the core, as many as Gd³⁺ has, but only in VASP", "program": "VASP 6.6.1 for the supercells' structures, with our DFT code for their energies, our DFT code for the band edges and the permittivity, and pydefect 0.10.1 for the correction", "known_error": "This sort of defect wasn't checked systematically, but donors' levels deeper than 0.1 eV were 0.4 eV from measured ones on average, and anion vacancies' 0.6 eV; any level at which the 4f shell of Gd gains or loses an electron is missing, and so is any charge that needs one; formation energies were 0.5 eV off for Schottky and Frenkel pairs, nearly all in halides, and a like calculation of neutral oxygen vacancies was 0.8 eV off. All those tests but the oxygen vacancies' had VASP's energies for the supercells, and not our DFT code's. The cells weren't relaxed again in our DFT code, which would usually change the energies only slightly."}, "notes": ["Charges from +2 to −2 were calculated, in a supercell of 50 atoms whose images lie 9.7 Å apart. There, at one mean-value k-point, away from Γ, VASP relaxed 16 defect structures with PBEsol, and then, with r²SCAN+rVV10, the best at each charge that the defect held. A relaxation stops, often at its first step in the second functional, once it is predicted to gain under 4 meV more in the first or 8 meV in the second, and that gain is counted. One that runs out of steps may have up to 50 meV left. The size correction (after Kumagai and Oba) uses a static permittivity of 26 to 99 by axis.", "An electron that might trap itself beside it wasn't sought. This Gd has no valence electron left to give once the defect's charge is 0, so at +2 the further holes are on the host's atoms. Only the nearest neighbours are listed, so longer bonds may be left out.", "The remaining notes are on the crystal's structure and ground state.", "Without spin–orbit coupling, the gap in r²SCAN+rVV10 of a compound of Pb, Bi or Po can be far wider than the real one, as it is in PbTe and Bi₂Te₃.", "With spin–orbit coupling a gap in r²SCAN+rVV10 is usually too narrow, so it needn't be nearer the real one than the gap without."], "caution": "Some of these results are doubtful; see the notes after them.", "values": {"host_band_gap_eV": 1.61, "stable_charges": [2, 0], "transition_levels": [{"charges": "+2/0", "above_valence_band_eV": null, "below_conduction_band_eV": null}], "formation_energy_with_fermi_level_at_valence_band_top_eV": {"+2": null, "0": 0.65}, "formation_energy_with_fermi_level_in_mid_gap_eV": null, "growth_for_these_energies": {"favours_the_defect": "most", "chemical_potentials_from_elements_at_0_K_eV": {"Gd": -6.3, "Bi": 0.0}, "in_equilibrium_with": ["the phases into which the crystal would decompose, in its place", "solid Bi₂O₃ from the Materials Project", "solid Gd₃Bi₅O₁₂ (structure by analogy)"]}}, "structure": {"cell": {"a": 9.985, "b": 6.789, "c": 6.963, "beta": 123.51}, "sites": [["Bi", "8f", 0.1355, 0.1845, 0.1679], ["O", "8f", 0.1146, 0.0965, 0.4808], ["Se", "4e", 0, 0.576, 0.25]], "relaxed_in": "r²SCAN+rVV10", "starting_structure": "a calculated one from the Alexandria database"}, "ground_state": {"method": "r²SCAN+rVV10", "program": "our DFT code", "energy_above_hull_meV_per_atom": 127, "magnetic_order": "none"}, "notes_on_the_results": {"notes": ["Aligned by the mean electrostatic potential, HSE06's valence-band top lies 0.26 eV below r²SCAN+rVV10's, and its conduction-band bottom 0.09 eV above r²SCAN+rVV10's, whose gap is 1.26 eV with the supercell's settings. These values leave out spin–orbit coupling, which narrows the ground state's gap by 0.18 eV. Unless it is said below, a deep level stays put while those edges move, so its depth changes by that edge's shift.", "The formation energies and levels are from single points in our DFT code with r²SCAN+rVV10, at the same k-point, on the structures that VASP relaxed: the perfect cell's and the defect's at charges of +2, +1 and 0. The elements' energies are our DFT code's too, as the chemical potentials are. The structures, the spins, the orbitals that decide which states count, the trapped hole's binding and the relaxation that follows a capture are VASP's. So are r²SCAN's own gap and band edges above. In our DFT code, Gd's seven 4f electrons are in the valence, with their spins parallel to any others.", "At a charge of 0, it has 4 O at 2.24 to 2.39 Å and 2 Se at 3.00 to 3.25 Å, where Bi had 4 O at 2.19 to 2.77 Å and 2 Se at 2.93 to 3.17 Å. At a charge of +2, it has 4 O at 2.24 to 2.38 Å and 3 Se at 2.98 to 3.29 Å, where Bi had 4 O at 2.19 to 2.77 Å and 2 Se at 2.93 to 3.17 Å, and lies 0.3 Å off the site, and two Se have formed a bond of 2.40 Å.", "These energies put the crystal 56 meV per atom above its competing phases of other formulas, so it is taken as level with them, which narrows the chemical potentials' range or fixes them.", "The following capture's numbers are only for information, and aren't settled, since one of its two states is never stable. At a charge of +1 the defect can capture an electron from the conduction-band bottom, which frees 1.35 eV. The atoms then move, by 5.2 amu^½ Å in mass-weighted distance, and give 0.56 eV to phonons, so the emission peaks at 0.79 eV. Of that relaxation, 0.13 eV is the correction for the cell's size, mostly for the ions' polarisation beyond it. The motion and its forces are only those within the cell. By the forces that set off that motion, the phonons' mean energy is 20 meV, and so the Huang–Rhys factor is 28. That makes the band 0.25 eV wide at half its height in the cold, and 0.41 eV at 300 K. The two states' parabolas cross 0.28 eV up, which is the classical barrier to capture without light. Any error in HSE06's gap passes into these energies. This capture is at the level (+1/0), 0.26 eV above the valence-band top and 1.35 eV below the conduction-band bottom. That isn't among the levels above, since the state at a charge of +1 didn't come out stable. In that state the hole traps itself. It is shared by two Se, which close from 3.67 to 3.19 Å and hold 31% and 28% of its orbital.", "In VASP the 4f electrons of Gd are held in the core, so any band edge, level or trapping that they would bring is left out. Not every starting structure settled in the search for a distortion that traps a hole at a charge of 0, so a lower state at a charge of +1 may have been missed.", "With the Fermi level at the valence-band top, the formation energy is 0.39 eV at a charge of +1. By these runs that charge is never stable.", "O₂ is taken as no richer than at 1000 K and 1 bar, and all else is at 0 K. With the Fermi level near enough to the valence-band top its energy is below zero, so it would form until it had pushed the Fermi level back. No growth is in equilibrium with so unstable a crystal. Its own atoms' chemical potentials are on average 0.06 eV higher than those that are used, and one element's may be many times that, which would shift the formation energies, but not the levels.", "With two or more holes, this defect may have a lower structure than the search found, since the atoms around it can then bond or move in more ways than were tried. So the values that this is likeliest to change aren't given, and the others are for the structures that were found.", "The remaining notes are on the crystal's structure and ground state.", "The crystal lies 127 meV per atom above another structure of this formula, one from the Materials Project in space group I4/mmm."]}, "run_times": {"this_property": ["Our DFT code, r²SCAN single point, 2 runs (10 atoms): 6 s (48 k-points) and 16 s (6×6×6 k-mesh) on 4 vCPUs (AMD EPYC).", "Our DFT code, r²SCAN single point with band energies, 3 runs (10 atoms, 48 k-points): from 7 s (bands at 48 k-points) to 12 s (bands at 98 k-points) on 4 vCPUs (AMD EPYC), summing to 26 s.", "Our DFT code, HSE06 single point with band energies (10 atoms, 80 k-points, bands at 8 k-points): 2.4 min on 16 vCPUs (AMD EPYC).", "Our DFT code, r²SCAN single point with band energies (10 atoms, 100 k-points, bands at 4 k-points): 19 s on 4 vCPUs (AMD EPYC).", "Our DFT code, r²SCAN DFPT Γ-point phonons, permittivity and Born charges with their ground state (10 atoms, 80 k-points, further k-points of its own for the field's response): 72 s on 16 vCPUs (AMD EPYC).", "pydefect, finite-size charge corrections, 17 runs: 2 to 4 s each on 4 vCPUs (AMD EPYC), summing to 37 s.", "Our DFT code, r²SCAN+rVV10 single point, 4 runs (50 atoms, 1 k-point): from 31 s to 69 s (spin-polarised, charged cell) on 4 vCPUs (Intel Xeon), summing to 3.7 min.", "Our DFT code, r²SCAN+rVV10 single point with band energies (10 atoms, 100 k-points, bands at 4 k-points): 15 s on 4 vCPUs (Intel Xeon).", "Its runs, timed or not, include those on the perfect crystal, and any on an element, but not those behind its hull of competing phases."]}}